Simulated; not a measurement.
{"formula": "Ba4PdO", "space_group": "C2/c", "property": "Bader charges", "method": {"name": "r²SCAN, with Bader's analysis of the density", "program": "our DFT code", "known_error": "In our tests on over 100 crystals, our DFT code's and VASP's mean charges of an element differed by 0.01 e in the median, and by about 0.3 e at most, in perchlorates, where our DFT code's match a calculation with all the electrons."}, "notes": ["Sites are numbered by element in the order of the structure's list, and are given only where an element's atoms differ by 0.05 e or more.", "A Bader charge is not an oxidation state: in a salt it's usually smaller, and in an alloy it also counts how the atoms share the space.", "Our own script averages the atoms' charges, and gives any maximum of the density on a bond between two like atoms of a non-metal or metalloid to those atoms.", "Electrons between the atoms, as in an electride, count as an atom's unless the density has a maximum there."], "caution": "The crystal's structure or ground state is in some doubt; see the notes after the results.", "values": {"mean_charges_e": {"Ba": 0.84, "Pd": -1.84, "O": -1.51}, "charges_of_unlike_sites_e": {"Ba1": 1.02, "Ba2": 0.65}, "mean_basin_volumes_Å3": {"Ba": 46.2, "Pd": 49.5, "O": 22.0}}, "structure": {"cell": {"a": 8.827, "b": 19.269, "c": 7.164, "beta": 122.73}, "sites": [["Ba", "8f", 0.2026, 0.0548, 0.1604], ["Ba", "8f", 0.2445, 0.3023, 0.2469], ["Pd", "4e", 0, 0.6858, 0.25], ["O", "4e", 0, 0.9877, 0.25]], "relaxed_in": "r²SCAN", "starting_structure": "a calculated one from the Alexandria database"}, "ground_state": {"method": "r²SCAN", "program": "our DFT code", "energy_above_hull_meV_per_atom": 117, "magnetic_order": "none"}, "notes_on_the_results": {"notes": ["The remaining notes are on the crystal's structure and ground state.", "Started from a learned potential's guess instead, DFT relaxes the crystal into another form, with space group C2/c and 47.26 Å³ per atom, which is 44 meV per atom lower.", "Another structure of this formula, one from Alexandria in space group Cmcm, lies 49 meV per atom below the crystal."]}, "run_times": {"this_property": ["Our DFT code, r²SCAN single point with Bader charges (12 atoms, 168 k-points): 10 s on 16 vCPUs (AMD EPYC)."]}}